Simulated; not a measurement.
{"formula": "Ba3In2O6", "space_group": "I4/mmm", "property": "core-level shift in X-ray photoemission", "of": {"line": "Ba 3d", "reference": "barium, in space group 229"}, "method": {"name": "r²SCAN without spin–orbit coupling, with a core electron taken out of one atom in a supercell of 88 atoms, and the valence electrons relaxed (ΔSCF). Our own script subtracts the reference crystal's result", "program": "VASP 6.6.1, with our DFT code and pydefect 0.10.1 for a charged supercell's images", "known_error": "In our tests on 16 lines of oxides with a gap, 11 shifts were 0.4 to 1.5 eV above the measured ones, by 1.1 on average, and the others, which were Ti's and those of the narrow-gap Bi₂O₂Se, were up to 0.8 below them."}, "notes": ["The hole leaves the supercell charged. The screening part includes a correction of +0.23 eV for its periodic images, with the electrons' permittivity of 4.1 to 4.3 that our DFT code gives in r²SCAN.", "Counted from the valence band's top, as the known error's measurements of such crystals are too, a shift tells as much of that top as of the atom's charge. Counted from the Fermi level, as most spectra are, the line would lie higher by up to that top's real distance from the conduction band. The top is r²SCAN's, whose error differs between kinds of state, so a small shift between two crystals with unlike tops may be the functional's.", "The sites of Ba are numbered as the structure lists them, and a value without a site is the mean over its atoms.", "A positive shift is a higher binding energy than the reference's. The initial-state part is from the level's depth in the ground state, and the screening part is positive where the hole is screened less well than in the reference. Satellites, vibrations and surfaces are left out.", "The level's depth is from the crystal's own cell, and the screening part from two runs of the supercell with the same settings, with the hole and without. There the hole's atom is a species of its own, and the others may have softer PAW files.", "The reference was calculated at its measured structure.", "The remaining notes are on the crystal's structure and ground state.", "The gap of an oxide of Zn, Cd, In or tetravalent Sn in r²SCAN is often half the real one."], "structure": {"cell": {"a": 4.203, "c": 21.653}, "sites": [["Ba", "2a", 0, 0, 0], ["Ba", "4e", 0, 0, 0.1831], ["In", "4e", 0, 0, 0.3977], ["O", "4e", 0, 0, 0.3016], ["O", "8g", 0, 0.5, 0.084]], "relaxed_in": "r²SCAN", "starting_structure": "a measured one from the Crystallography Open Database"}, "values": {"binding_energy_from_the_valence_band_top_eV": 778.26, "binding_energy_shift_eV": -2.24, "initial_state_part_eV": -4.01, "screening_part_eV": 1.78, "binding_energy_from_the_valence_band_top_by_site_eV": {"Ba1": 777.8, "Ba2": 778.5}, "binding_energy_shift_by_site_eV": {"Ba1": -2.7, "Ba2": -2.0}, "initial_state_part_by_site_eV": {"Ba1": -4.52, "Ba2": -3.76}, "screening_part_by_site_eV": {"Ba1": 1.81, "Ba2": 1.76}, "counted_from": "the valence band's top", "reference_counted_from": "the Fermi level"}, "ground_state": {"method": "r²SCAN", "program": "our DFT code", "energy_above_hull_meV_per_atom": 0, "magnetic_order": "none"}, "run_times": {"this_property": ["Our DFT code, r²SCAN DFPT permittivity and Born charges with their ground state (11 atoms, 100 k-points, further k-points of its own for the field's response): 11 s on 16 vCPUs (AMD EPYC).", "pydefect, image-charge correction: 2 s on 4 vCPUs (AMD EPYC).", "Its runs, timed or not, include those on its reference."]}}